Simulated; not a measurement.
{"formula": "SrAu2SnSe4", "space_group": "I222", "property": "point defect", "of": {"defect": "Au vacancy"}, "method": {"name": "DD-RSH-CAM supercell at one k-point, with the atoms held where r²SCAN+rVV10 left them after a search in PBEsol, and corrected for its size", "program": "VASP 6.6.1, with our DFT code for the band gap and the permittivities, and pydefect 0.10.1 for the correction"}, "notes": ["Charges from +1 to −1 were calculated, in a supercell of 48 atoms whose images lie 11.4 Å apart. There, at one mean-value k-point, away from Γ, VASP relaxed seven defect structures with PBEsol, and then, with r²SCAN+rVV10, the best at each charge that the defect held. A relaxation stops, often at its first step in the second functional, once it is predicted to gain under 4 meV more in the first or 8 meV in the second, and that gain is counted. One that runs out of steps may have up to 50 meV left. The size correction (after Kumagai and Oba) uses a static permittivity of 9 to 20 by axis.", "A shallow level's depth isn't the hybrid's own, since the model takes its mass and permittivity from the study in r²SCAN."], "caution": "Some of these results are doubtful; see the notes after them.", "structure": {"cell": {"a": 6.806, "b": 7.849, "c": 8.288}, "sites": [["Sr", "2a", 0, 0, 0], ["Au", "4h", 0.5, 0.3105, 0], ["Sn", "2d", 0, 0.5, 0], ["Se", "8k", 0.2136, 0.3077, 0.1776]], "relaxed_in": "r²SCAN+rVV10", "starting_structure": "a calculated one, made by putting other elements into a structure from the Materials Project or the Crystallography Open Database and relaxing it with the learned potential PET-OMat"}, "values": {"host_band_gap_eV": 1.56, "stable_charges": [0, -1], "transition_levels": [{"charges": "0/-1", "above_valence_band_eV": 0.04, "below_conduction_band_eV": 1.52, "kind": "shallow acceptor"}]}, "ground_state": {"method": "r²SCAN+rVV10", "program": "our DFT code", "energy_above_hull_meV_per_atom": 54, "magnetic_order": "none"}, "notes_on_the_results": {"notes": ["VASP then ran DD-RSH-CAM on two of the defect's structures and on the perfect cell, with the atoms held. Those are the states that were stable in r²SCAN or might become so, and the hybrid hasn't tested any other charge. The valence-band top is the perfect cell's highest level, moved by r²SCAN's step from its k-point to the true top, and the gap of 1.6 eV is DD-RSH-CAM's by our DFT code. These values leave out spin–orbit coupling, which narrows the ground state's gap by 0.03 eV. DD-RSH-CAM's share of exact exchange falls from 100% at short range to 13% at long range, which is the inverse of the crystal's electronic permittivity, and is half way between at 0.4 Å. Where a band edge is made of d levels whose shell isn't full, DD-RSH-CAM's gap can be far too wide: by 1 to 3 eV in the monoxides from MnO to NiO (Liu et al., 2020, J. Phys.: Condens. Matter 32, 015502). In our tests it is 0.7 eV too wide in TiO₂, whose shell is empty, and in LiCoO₂, whose cobalt has no moment, it is 6.5 eV where HSE06 gives 4.2.", "As the Fermi level rises through the gap, the defect's charge goes from 0 to −1. (0/−1) is shallow: no deeper state of its hole was found, and a hydrogen-like model with a calculated band mass of 0.58 free-electron masses binds it by roughly 0.04 eV. No positive state was found to be stable in the gap.", "Counting from the valence-band top, the study from r²SCAN+rVV10's energies, in HSE06's gap of 1.3 eV, has (0/−1) shallow, about 0.04 eV from the valence-band top by a hydrogen-like model.", "At a charge of −1, its 2 nearest Se (at first 2.44 Å away) move about 0.2 Å inwards, and its nearest Au (at first 2.97 Å away) moves about 0.15 Å inwards.", "In DD-RSH-CAM some of the charge is in a band at a charge of 0, so that state is left out.", "These further numbers aren't settled. A state at a charge of 0 isn't counted, since some of the charge is in a band. If it is counted, then by DD-RSH-CAM's own states, at 0 and −1, (0/−1) lies 0.06 eV above the valence-band top. The energy of so spread a hole depends on the cell. At its one k-point, the perfect crystal's highest filled level lies 0.15 eV below the valence-band top, and the hole gains up to 0.22 eV by exchange with itself.", "The remaining notes are on the crystal's structure and ground state.", "At its size, the gap in r²SCAN+rVV10 is typically 20 to 40% too narrow, by our tests, and can be under half the real one."], "on_the_method": {"known_error": "This sort of defect wasn't checked systematically, but donors' levels deeper than 0.1 eV were 0.4 eV from measured ones on average, and anion vacancies' 0.2 eV."}}, "run_times": {"this_property": ["Our DFT code, r²SCAN DFPT permittivity and Born charges with their ground state (8 atoms, 108 k-points, further k-points of its own for the field's response): 51 s on 16 vCPUs (AMD EPYC).", "Our DFT code, RPA@r²SCAN dielectric matrix at one q-point with its ground state (8 atoms, 3 k-points, 924 empty bands, 150 eV screening cutoff): 20 s on 16 vCPUs (Intel Xeon).", "Our DFT code, DD-RSH-CAM single point (8 atoms, 4×4×4 k-mesh): 59 s on 16 vCPUs (Intel Xeon).", "Our DFT code, DD-RSH-CAM's screened stand-in single point with band energies (8 atoms, 4×4×4 k-mesh, bands at 1 k-point): 69 s on 16 vCPUs (Intel Xeon).", "Our DFT code, r²SCAN single point, 2 runs (8 atoms): 11 s (45 k-points) and 18 s (192 k-points) on 4 vCPUs (AMD EPYC).", "Our DFT code, r²SCAN single point with band energies, 2 runs (8 atoms, 108 k-points): 18 s (bands at 8 k-points) and 38 s (bands at 95 k-points) on 4 vCPUs (AMD EPYC).", "Our DFT code, HSE06 single point with band energies (8 atoms, 4×4×4 k-mesh, bands at 1 k-point): 74 s on 16 vCPUs (Intel Xeon).", "Our DFT code, r²SCAN single point with band energies (8 atoms, 108 k-points, bands at 4 k-points): 7 s on 4 vCPUs (AMD EPYC).", "Our DFT code, r²SCAN DFPT Γ-point phonons, permittivity and Born charges with their ground state (8 atoms, 108 k-points, further k-points of its own for the field's response): 93 s on 16 vCPUs (Intel Xeon).", "Our DFT code, r²SCAN DFPT Γ-point phonons with their ground state (8 atoms, 384 k-points): 3.1 min on 16 vCPUs (Intel Xeon).", "pydefect, finite-size charge corrections, 7 runs: 1 to 2 s each on 4 vCPUs (AMD EPYC), summing to 13 s.", "Its runs, timed or not, include those on the perfect crystal, and the semilocal search for the defect's structures."]}}